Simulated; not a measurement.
{"material": "YIn on CdZnTe₂(110)", "family": "metallic compounds on III–V and II–VI semiconductors", "design": {"semiconductor": "CdZnTe2", "face": "(110)", "contact": "YIn"}, "name": "YIn on CdZnTe₂(110)", "semiconductor": "CdZnTe2", "semiconductor_face": "(110)", "contact": "YIn", "contact_structure": "relaxed from COD 1539397", "contact_space_group": "Pm-3m", "spin": "none, so any magnetic order is left out", "terminating_element": null, "segregated_element": null, "method": "Periodic cells of alternating semiconductor and contact, each with two interfaces and its own orientation of the contact, which takes the strain. The learned potential PET-MAD chose each cell's endings and arrangement. Our DFT code then relaxed all but the semiconductor's middle in r²SCAN (PAW, 480 eV). A barrier joins r²SCAN's Fermi level to the bulk's HSE06 band edges through the electrostatic potential in that middle, with spin–orbit coupling in the valence edge. It and the interface energy are means of the cell's two interfaces. The interface energy is against the bulk semiconductor and the strained contact, whose strain energy is the learned potential's, at the chemical potentials given, which are in the middle of any range that is left free, and against the pure element for any added atoms. That with no reservoir has each cell at the potentials that favour it least, of those that the two crystals allow with the difference between the two mixed elements held as given. A relaxation has settled once its forces are under 0.12 eV/Å and the next step promises under 0.03 eV, or once they are under 0.35 eV/Å and two steps have gained under 0.03 eV.", "check_against_measurements": {"summary": "This method failed its comparison with measurements on such contacts. Against 47 published barriers of cleanly laid contacts on III–V crystals, nearly all pure metals and two on an antimony-covered face, it was 0.30 eV off (root mean square), and 0.19 eV too low on average. The difference between two contacts on one crystal was 0.22 eV off, which is worse than the 0.17 eV of predicting none, though the difference between two semiconductors under one metal did beat that. These compounds, the ordered alloys and interface energies are unchecked. So these values are this method's, and aren't known to be a real contact's.", "properties": {}}, "notes": ["every interface is clean and at 0 K; the search lets the outer 3 to 4 Å of each crystal mix, which for a reactive metal can take up most or all of the contact, as that may be only 11 Å thick", "the search is short and can miss the lowest arrangement, and the barriers have no image lowering or band bending", "the k-mesh is shifted to leave out the zone's centre, so states at a band's very edge aren't sampled; a negative barrier means that the Fermi level lies in the band, and its size is rough", "VASP supplied the band edges' small steps from the k-mesh to the true extrema, and the spin–orbit shift", "the two mixed elements' chemical potentials differ as the energies of formation of CdTe and ZnTe do, or as nearly as the contact allows", "CdZnTe₂ is an ordered crystal, which stands for the alloy with equal parts", "a parent compound's calculated gap is 0.2 to 0.4 eV too narrow, so this crystal's is probably narrower than the real alloy's", "the comparison with measurements above has no II–VI crystal; in a separate one, electron barriers on ZnS, ZnTe and CdTe were nearly 0.4 eV too low"], "caution": "Some of these results are doubtful; see the notes after them.", "electron_barrier_eV": 0.11, "hole_barrier_eV": 1.37, "hse06_band_gap_eV": 1.48, "interface_energy_J_per_m2": -0.68, "interface_energy_with_no_reservoir_J_per_m2": -0.02, "values_are": "means over the cells", "cells_without_a_result": 0, "barrier_standard_error_eV": 0.2, "barrier_standard_error_is": "from these cells' scatter", "chemical_potentials_against_the_elements_eV": {"Cd": -0.56, "Zn": -0.56, "Te": -0.56, "Y": -0.62, "In": -0.62}, "cells": [{"contact_face": "(110)", "contact_strains_percent": [-1.9, -2.8], "area_angstrom2": 57.0, "formula": "Cd12In18Te30Y20Zn13", "electron_barrier_eV": -0.09, "hole_barrier_eV": 1.57, "interface_energy_J_per_m2": -0.75, "rough_electron_barriers_at_the_semiconductors_upper_and_lower_faces_from_the_field_in_its_middle_eV": [-0.17, -0.01], "k_mesh": [4, 4, 1], "largest_force_eV_per_angstrom": 0.083, "relaxation_settled": true, "thickest_mixed_layer_angstrom": 3.9, "contact_atoms": 38, "contact_atoms_over_3.6_angstrom_from_the_semiconductors": 23, "structure_from_the_learned_potential": {"lattice_angstrom": [[0.0, 6.376, 0.0], [-8.936, 0.0, 0.0], [2.549, -1.02, 49.113]], "species": ["In", "Y", "In", "Y", "In", "Y", "In", "In", "Y", "In", "Y", "Te", "Y", "Y", "Te", "Te", "Te", "Zn", "Te", "Zn", "Cd", "Te", "Te", "Cd", "Zn", "Te", "Zn", "Te", "Te", "Cd", "Te", "Cd", "Zn", "Te", "Zn", "Te", "Te", "Cd", "Te", "Cd", "Zn", "Te", "Zn", "Te", "Te", "Cd", "Te", "Cd", "Zn", "Te", "Zn", "Te", "Te", "Cd", "Te", "Cd", "Te", "Te", "Zn", "Zn", "Cd", "Cd", "Te", "Te", "Te", "Te", "Y", "Y", "Y", "Te", "Y", "In", "In", "In", "Zn", "Y", "In", "Y", "Y", "In", "In", "In", "In", "In", "Y", "Y", "Y", "In", "In", "In", "Y", "Y", "Y"], "cartesian_positions_angstrom": [[-5.614, 5.904, -20.452], [-2.594, 4.681, -20.438], [-2.732, 1.437, -20.169], [-5.604, 2.739, -20.317], [-8.482, 4.055, -20.153], [-8.705, 0.786, -19.228], [-6.678, 4.949, -17.854], [-3.673, 3.269, -17.823], [-3.843, 0.035, -17.532], [-6.316, 2.074, -17.216], [-0.633, 3.994, -17.043], [-1.089, 0.907, -16.368], [-7.29, 6.454, -15.088], [-4.007, 2.247, -14.664], [-4.434, 5.304, -14.561], [-8.905, 4.159, -14.073], [-6.384, 1.716, -12.64], [-0.582, 5.898, -12.293], [-2.178, 1.557, -12.314], [-4.392, 0.076, -12.076], [-6.711, 3.15, -10.181], [-8.916, 4.907, -9.968], [-4.466, 4.874, -10.015], [-2.21, 3.177, -9.967], [-4.496, -0.011, -7.786], [-6.699, 1.497, -7.89], [-8.92, 0.043, -7.748], [-2.249, 1.434, -7.802], [-4.468, 4.912, -5.585], [-6.702, 3.188, -5.585], [-8.936, 4.912, -5.585], [-2.234, 3.188, -5.585], [-4.468, 0.0, -3.351], [-6.702, 1.464, -3.351], [-8.936, 0.0, -3.351], [-2.234, 1.464, -3.351], [-4.468, 4.912, -1.117], [-6.702, 3.188, -1.117], [-8.936, 4.912, -1.117], [-2.234, 3.188, -1.117], [-4.468, 0.0, 1.117], [-6.702, 1.464, 1.117], [-8.936, 0.0, 1.117], [-2.234, 1.464, 1.117], [-4.468, 4.912, 3.351], [-6.702, 3.188, 3.351], [-8.936, 4.912, 3.351], [-2.234, 3.188, 3.351], [-4.468, 0.0, 5.585], [-6.702, 1.464, 5.585], [-8.936, 0.0, 5.585], [-2.234, 1.464, 5.585], [-4.47, 4.93, 7.868], [-6.689, 3.206, 7.755], [-8.925, 4.918, 7.842], [-2.231, 3.226, 7.739], [-2.235, 1.441, 9.964], [-6.706, 1.482, 10.022], [-4.485, 6.405, 10.076], [-8.926, 6.369, 10.054], [-2.15, 3.24, 12.005], [-6.729, 3.221, 12.162], [-8.901, 5.083, 12.393], [-4.444, 5.049, 12.442], [-1.93, 1.96, 14.579], [-6.4, 1.891, 14.643], [-2.23, 5.215, 14.664], [-6.163, 5.101, 15.311], [-4.088, 1.864, 16.761], [0.021, 5.252, 16.651], [-8.583, 2.1, 16.76], [-3.783, 5.055, 17.362], [-6.226, 3.538, 18.436], [-6.372, 0.253, 18.417], [-2.07, 3.006, 18.645], [-1.358, 0.112, 19.17], [-4.162, 1.559, 20.177], [-4.148, 4.778, 20.528], [-7.431, 1.93, 20.805], [-7.394, 5.193, 20.898], [-1.064, 3.785, 20.972], [0.505, 0.554, 23.621], [-5.153, 2.838, 22.927], [-2.566, 4.62, 23.38], [0.754, 3.767, 23.702], [-5.38, -0.228, 23.691], [-2.295, 1.374, 22.682], [-7.014, 4.709, 26.479], [-4.564, -0.008, 26.693], [-1.298, 2.554, 25.771], [-7.283, 1.438, 26.543], [-4.279, 3.153, 25.869], [-1.478, -0.536, 26.024]]}, "structure_relaxed_in_r2scan": {"lattice_angstrom": [[0.0, 6.376, 0.0], [-8.936, 0.0, 0.0], [2.494, -1.035, 49.154]], "species": ["In", "Y", "In", "Y", "In", "Y", "In", "In", "Y", "In", "Y", "Te", "Y", "Y", "Te", "Te", "Te", "Zn", "Te", "Zn", "Cd", "Te", "Te", "Cd", "Zn", "Te", "Zn", "Te", "Te", "Cd", "Te", "Cd", "Zn", "Te", "Zn", "Te", "Te", "Cd", "Te", "Cd", "Zn", "Te", "Zn", "Te", "Te", "Cd", "Te", "Cd", "Zn", "Te", "Zn", "Te", "Te", "Cd", "Te", "Cd", "Te", "Te", "Zn", "Zn", "Cd", "Cd", "Te", "Te", "Te", "Te", "Y", "Y", "Y", "Te", "Y", "In", "In", "In", "Zn", "Y", "In", "Y", "Y", "In", "In", "In", "In", "In", "Y", "Y", "Y", "In", "In", "In", "Y", "Y", "Y"], "cartesian_positions_angstrom": [[-5.624, 5.911, -20.458], [-2.586, 4.726, -20.49], [-2.691, 1.47, -20.133], [-5.576, 2.753, -20.301], [-8.494, 3.956, -20.11], [-8.634, 0.677, -19.221], [-6.667, 4.907, -17.834], [-3.67, 3.256, -17.824], [-3.879, -0.001, -17.552], [-6.316, 2.086, -17.206], [-0.618, 3.944, -17.031], [-1.089, 0.907, -16.385], [-7.272, 6.412, -15.138], [-4.071, 2.306, -14.732], [-4.4, 5.336, -14.52], [-8.971, 4.196, -14.049], [-6.448, 1.636, -12.576], [-0.508, 6.019, -12.329], [-2.224, 1.574, -12.296], [-4.399, 0.073, -12.063], [-6.718, 3.174, -10.224], [-8.908, 4.938, -9.979], [-4.464, 4.868, -9.982], [-2.187, 3.203, -10.006], [-4.497, 0.01, -7.81], [-6.699, 1.515, -7.878], [-8.915, 0.044, -7.78], [-2.241, 1.452, -7.798], [-4.468, 4.912, -5.585], [-6.702, 3.188, -5.585], [-8.936, 4.912, -5.585], [-2.234, 3.188, -5.585], [-4.468, 0.0, -3.351], [-6.702, 1.464, -3.351], [-8.936, 0.0, -3.351], [-2.234, 1.464, -3.351], [-4.468, 4.912, -1.117], [-6.702, 3.188, -1.117], [-8.936, 4.912, -1.117], [-2.234, 3.188, -1.117], [-4.468, 0.0, 1.117], [-6.702, 1.464, 1.117], [-8.936, 0.0, 1.117], [-2.234, 1.464, 1.117], [-4.468, 4.912, 3.351], [-6.702, 3.188, 3.351], [-8.936, 4.912, 3.351], [-2.234, 3.188, 3.351], [-4.468, 0.0, 5.585], [-6.702, 1.464, 5.585], [-8.936, 0.0, 5.585], [-2.234, 1.464, 5.585], [-4.474, 4.935, 7.838], [-6.691, 3.206, 7.797], [-8.927, 4.917, 7.809], [-2.24, 3.23, 7.779], [-2.236, 1.439, 9.955], [-6.71, 1.475, 10.016], [-4.486, 6.398, 10.103], [-8.93, 6.358, 10.067], [-2.178, 3.208, 12.058], [-6.758, 3.203, 12.207], [-8.921, 5.052, 12.345], [-4.47, 5.008, 12.388], [-1.938, 1.95, 14.6], [-6.373, 1.882, 14.65], [-2.302, 5.203, 14.702], [-6.171, 5.095, 15.396], [-4.096, 1.878, 16.806], [-0.009, 5.283, 16.57], [-8.548, 2.139, 16.801], [-3.779, 5.069, 17.374], [-6.24, 3.583, 18.446], [-6.388, 0.268, 18.405], [-2.042, 3.005, 18.628], [-1.345, 0.119, 19.143], [-4.174, 1.571, 20.149], [-4.132, 4.798, 20.548], [-7.426, 1.939, 20.82], [-7.392, 5.187, 20.895], [-1.034, 3.768, 20.955], [0.501, 0.565, 23.663], [-5.128, 2.838, 22.917], [-2.541, 4.633, 23.352], [0.786, 3.775, 23.725], [-5.369, -0.189, 23.72], [-2.274, 1.385, 22.639], [-6.982, 4.672, 26.55], [-4.57, 0.024, 26.711], [-1.298, 2.537, 25.747], [-7.322, 1.389, 26.584], [-4.276, 3.154, 25.847], [-1.51, -0.537, 26.055]]}}, {"contact_face": "(100)", "contact_strains_percent": [3.7, -2.6], "area_angstrom2": 85.5, "formula": "Cd16In18Te39Y24Zn15", "electron_barrier_eV": 0.31, "hole_barrier_eV": 1.17, "interface_energy_J_per_m2": -0.62, "k_mesh": [4, 2, 1], "largest_force_eV_per_angstrom": 0.064, "relaxation_settled": true, "thickest_mixed_layer_angstrom": 1.9, "contact_atoms": 42, "contact_atoms_over_3.6_angstrom_from_the_semiconductors": 26, "structure_from_the_learned_potential": {"lattice_angstrom": [[4.468, 6.376, 0.0], [-8.936, 6.376, 0.0], [-2.381, 3.616, 40.476]], "species": ["In", "In", "In", "In", "In", "In", "Y", "Y", "Y", "Y", "Y", "Te", "Te", "Y", "Te", "Te", "Te", "Te", "Te", "Cd", "Cd", "Cd", "Zn", "Te", "Zn", "Te", "Zn", "Te", "Te", "Cd", "Te", "Cd", "Te", "Cd", "Zn", "Te", "Zn", "Te", "Zn", "Te", "Te", "Cd", "Te", "Cd", "Te", "Cd", "Zn", "Te", "Zn", "Te", "Zn", "Te", "Te", "Cd", "Te", "Cd", "Te", "Cd", "Zn", "Te", "Zn", "Te", "Zn", "Te", "Te", "Cd", "Te", "Cd", "Te", "Cd", "Zn", "Te", "Zn", "Zn", "Te", "Te", "Y", "Te", "Te", "Cd", "Te", "Te", "Te", "Y", "Y", "Y", "Y", "Y", "In", "In", "In", "In", "In", "In", "Y", "Y", "Y", "Y", "Y", "Y", "In", "In", "In", "In", "In", "In", "Y", "Y", "Y", "Y", "Y", "Y"], "cartesian_positions_angstrom": [[-2.26, 1.889, -16.333], [-5.945, 9.128, -16.337], [-8.026, 6.064, -16.355], [-2.997, 6.705, -15.736], [-5.101, 4.248, -15.813], [-0.321, 5.083, -15.641], [-3.395, 9.632, -14.508], [0.303, 2.266, -14.422], [-0.189, 8.018, -14.258], [2.549, 5.559, -14.3], [-5.1, 6.436, -13.274], [-8.038, 5.929, -13.147], [-6.123, 9.274, -12.808], [-1.822, 4.986, -12.677], [-2.177, 1.922, -12.521], [-2.378, 7.958, -12.149], [-4.441, 5.029, -10.399], [-0.036, 4.951, -10.154], [-4.419, 11.444, -9.911], [2.335, 3.37, -9.922], [-2.252, 9.702, -9.884], [-2.242, 3.164, -9.841], [-4.457, 6.363, -7.881], [-2.23, 7.824, -7.81], [-8.902, 6.398, -7.722], [-6.678, 7.86, -7.87], [-0.064, 6.323, -7.826], [2.183, 7.777, -7.77], [-4.468, 4.912, -5.585], [-2.234, 9.564, -5.585], [-4.468, 11.288, -5.585], [2.234, 3.188, -5.585], [0.0, 4.912, -5.585], [-2.234, 3.188, -5.585], [-4.468, 6.376, -3.351], [-2.234, 7.841, -3.351], [-8.936, 6.376, -3.351], [-6.702, 7.841, -3.351], [0.0, 6.376, -3.351], [2.234, 7.841, -3.351], [-4.468, 4.912, -1.117], [-2.234, 9.564, -1.117], [-4.468, 11.288, -1.117], [2.234, 3.188, -1.117], [0.0, 4.912, -1.117], [-2.234, 3.188, -1.117], [-4.468, 6.376, 1.117], [-2.234, 7.841, 1.117], [-8.936, 6.376, 1.117], [-6.702, 7.841, 1.117], [0.0, 6.376, 1.117], [2.234, 7.841, 1.117], [-4.468, 4.912, 3.351], [-2.234, 9.564, 3.351], [-4.468, 11.288, 3.351], [2.234, 3.188, 3.351], [0.0, 4.912, 3.351], [-2.234, 3.188, 3.351], [-4.468, 6.376, 5.585], [-2.234, 7.841, 5.585], [-8.936, 6.376, 5.585], [-6.702, 7.841, 5.585], [0.0, 6.376, 5.585], [2.234, 7.841, 5.585], [-4.472, 4.727, 7.679], [-2.335, 9.497, 7.838], [-4.496, 11.29, 7.811], [2.193, 3.245, 7.76], [0.037, 5.066, 7.968], [-2.087, 3.239, 7.747], [-4.416, 6.239, 9.741], [-6.696, 7.711, 9.876], [-4.529, 12.691, 10.059], [0.078, 6.634, 10.213], [-2.096, 1.674, 10.076], [-2.36, 7.9, 10.172], [-4.813, 8.27, 12.098], [-4.702, 11.333, 12.335], [-4.451, 5.135, 12.485], [-1.728, 3.001, 12.651], [0.299, 6.108, 12.945], [-7.426, 8.061, 13.7], [-2.683, 8.676, 14.118], [-6.839, 5.226, 14.572], [3.211, 6.863, 14.613], [-2.361, 5.818, 14.746], [0.261, 8.887, 14.537], [0.81, 4.107, 15.211], [-5.241, 10.794, 16.676], [-1.824, 3.182, 16.754], [-4.568, 4.97, 16.764], [-7.67, 7.575, 16.9], [0.599, 6.721, 16.885], [-2.196, 8.585, 17.057], [-2.708, 11.288, 18.622], [0.289, 9.122, 19.041], [3.175, 7.063, 18.803], [-4.94, 7.934, 18.475], [-2.006, 5.838, 18.679], [1.012, 3.831, 18.725], [-7.494, 7.474, 20.562], [-4.72, 5.433, 20.729], [-1.55, 3.323, 20.761], [-5.23, 10.641, 20.47], [-2.488, 8.688, 20.594], [0.614, 6.437, 20.734], [-2.927, 11.239, 22.666], [0.095, 9.092, 22.602], [3.331, 6.984, 22.443], [-4.985, 8.094, 22.481], [-2.035, 6.066, 22.437], [1.197, 3.788, 22.448]]}, "structure_relaxed_in_r2scan": {"lattice_angstrom": [[4.468, 6.376, 0.0], [-8.936, 6.376, 0.0], [-2.378, 3.611, 40.485]], "species": ["In", "In", "In", "In", "In", "In", "Y", "Y", "Y", "Y", "Y", "Te", "Te", "Y", "Te", "Te", "Te", "Te", "Te", "Cd", "Cd", "Cd", "Zn", "Te", "Zn", "Te", "Zn", "Te", "Te", "Cd", "Te", "Cd", "Te", "Cd", "Zn", "Te", "Zn", "Te", "Zn", "Te", "Te", "Cd", "Te", "Cd", "Te", "Cd", "Zn", "Te", "Zn", "Te", "Zn", "Te", "Te", "Cd", "Te", "Cd", "Te", "Cd", "Zn", "Te", "Zn", "Te", "Zn", "Te", "Te", "Cd", "Te", "Cd", "Te", "Cd", "Zn", "Te", "Zn", "Zn", "Te", "Te", "Y", "Te", "Te", "Cd", "Te", "Te", "Te", "Y", "Y", "Y", "Y", "Y", "In", "In", "In", "In", "In", "In", "Y", "Y", "Y", "Y", "Y", "Y", "In", "In", "In", "In", "In", "In", "Y", "Y", "Y", "Y", "Y", "Y"], "cartesian_positions_angstrom": [[-2.252, 1.848, -16.301], [-5.946, 9.209, -16.363], [-8.056, 6.03, -16.422], [-2.961, 6.629, -15.697], [-5.025, 4.238, -15.809], [-0.266, 5.094, -15.712], [-3.398, 9.569, -14.533], [0.317, 2.218, -14.468], [-0.154, 8.011, -14.266], [2.554, 5.539, -14.305], [-5.072, 6.44, -13.216], [-8.027, 5.881, -13.226], [-6.154, 9.261, -12.798], [-1.823, 4.949, -12.82], [-2.158, 1.923, -12.522], [-2.367, 7.938, -12.138], [-4.496, 5.045, -10.34], [-0.034, 4.979, -10.174], [-4.447, 11.44, -9.88], [2.302, 3.385, -9.907], [-2.279, 9.706, -9.894], [-2.261, 3.218, -9.889], [-4.463, 6.368, -7.901], [-2.235, 7.826, -7.8], [-8.919, 6.41, -7.725], [-6.686, 7.861, -7.845], [-0.058, 6.332, -7.856], [2.182, 7.818, -7.784], [-4.468, 4.912, -5.585], [-2.234, 9.564, -5.585], [-4.468, 11.288, -5.585], [2.234, 3.188, -5.585], [0.0, 4.912, -5.585], [-2.234, 3.188, -5.585], [-4.468, 6.376, -3.351], [-2.234, 7.841, -3.351], [-8.936, 6.376, -3.351], [-6.702, 7.841, -3.351], [0.0, 6.376, -3.351], [2.234, 7.841, -3.351], [-4.468, 4.912, -1.117], [-2.234, 9.564, -1.117], [-4.468, 11.288, -1.117], [2.234, 3.188, -1.117], [0.0, 4.912, -1.117], [-2.234, 3.188, -1.117], [-4.468, 6.376, 1.117], [-2.234, 7.841, 1.117], [-8.936, 6.376, 1.117], [-6.702, 7.841, 1.117], [0.0, 6.376, 1.117], [2.234, 7.841, 1.117], [-4.468, 4.912, 3.351], [-2.234, 9.564, 3.351], [-4.468, 11.288, 3.351], [2.234, 3.188, 3.351], [0.0, 4.912, 3.351], [-2.234, 3.188, 3.351], [-4.468, 6.376, 5.585], [-2.234, 7.841, 5.585], [-8.936, 6.376, 5.585], [-6.702, 7.841, 5.585], [0.0, 6.376, 5.585], [2.234, 7.841, 5.585], [-4.476, 4.738, 7.676], [-2.331, 9.487, 7.87], [-4.486, 11.283, 7.79], [2.19, 3.249, 7.779], [0.033, 5.064, 7.948], [-2.092, 3.241, 7.762], [-4.42, 6.216, 9.779], [-6.684, 7.706, 9.863], [-4.522, 12.696, 10.051], [0.058, 6.62, 10.255], [-2.122, 1.647, 10.051], [-2.371, 7.88, 10.164], [-4.853, 8.284, 12.164], [-4.728, 11.32, 12.293], [-4.49, 5.15, 12.497], [-1.824, 3.026, 12.638], [0.274, 6.082, 12.964], [-7.499, 8.034, 13.683], [-2.65, 8.629, 14.095], [-6.903, 5.18, 14.596], [3.165, 6.864, 14.56], [-2.339, 5.787, 14.796], [0.275, 8.911, 14.655], [0.89, 4.094, 15.263], [-5.192, 10.823, 16.638], [-1.764, 3.201, 16.749], [-4.618, 5.062, 16.8], [-7.7, 7.558, 16.922], [0.628, 6.71, 16.886], [-2.193, 8.638, 17.078], [-2.76, 11.295, 18.687], [0.309, 9.157, 19.004], [3.184, 7.028, 18.801], [-4.961, 7.994, 18.426], [-1.992, 5.877, 18.668], [1.024, 3.85, 18.758], [-7.492, 7.541, 20.594], [-4.693, 5.476, 20.632], [-1.508, 3.303, 20.741], [-5.244, 10.606, 20.564], [-2.493, 8.661, 20.56], [0.612, 6.447, 20.71], [-2.864, 11.252, 22.601], [0.092, 9.12, 22.524], [3.372, 6.942, 22.439], [-4.959, 8.056, 22.5], [-2.034, 6.026, 22.419], [1.216, 3.839, 22.543]]}}], "notes_on_the_results": {"notes": ["in cells 1 and 2 the two interfaces together are rich in the semiconductor's anions, as the search could choose among a face's endings and add atoms; a real contact with fewer to draw on could have another barrier", "at electron barriers under 0.16 eV the Fermi level is inside r²SCAN's own conduction band, whose electrons may hold the barrier up", "in all of its cells the two crystals have mixed, so the interface isn't abrupt: the barrier there is that of the mixed layer found, and not of the contact's own crystal and face, and the interface energy includes the heat of that reaction, as far as this thin cell and short search let it go", "the search could add or remove atoms at the chemical potentials given, as if from a reservoir, and the interface energy includes what that gained; had the two crystals been their only source, with pure elements left over or the alloy's proportions shifted, the same cells would give −0.02 J/m², or less if those elements reacted in turn", "in cell 1 the thin contact has sheared, changed its structure or lost its order, as most atoms in its middle have left its crystal's sites, and the interface energy includes what that gained"]}, "run_times": ["structure search with the learned potential PET-MAD, 3 runs (93 to 118 atoms): 419 to 978 s each on 16 vCPUs (AMD EPYC, Intel Xeon).", "r²SCAN relaxation in our DFT code, 2 runs (93 to 112 atoms): 113 to 126 s each on 16 vCPUs (AMD EPYC, Intel Xeon).", "r²SCAN single point in our DFT code (93 atoms): 609 s on 16 vCPUs (AMD EPYC).", "r²SCAN single point in our DFT code (112 atoms): 139 s on 16 vCPUs (AMD EPYC)."]}